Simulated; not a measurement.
{"formula": "In4SnSe4", "space_group": "Pa-3", "property": "relaxed structure and formation energy", "method": {"name": "r²SCAN+rVV10", "program": "dft"}, "notes": ["A learned potential took the relaxation's first steps, and DFT finished it. No distortion of lower symmetry was looked for, except any that an order of spins or orbitals brings, so the crystal may be unstable against one.", "The values with spin–orbit coupling rest on a further run, with no atom moved. All the others leave it out.", "The hull is built from a list of measured and predicted phases of these elements, in the same method. Most of those were relaxed by a learned potential and then loosely by DFT, which in a few left the potential's cell as it was.", "A label such as In1 counts that element's sites, in the structure's order.", "The formation energy is relative to fcc In, grey Sn and trigonal Se.", "Our list of phases has no other structure of this formula, so none was compared.", "The gap in r²SCAN+rVV10 is typically 20 to 30% too narrow, by our tests.", "With spin–orbit coupling a gap in r²SCAN+rVV10 is usually too narrow, so it needn't be nearer the real one than the gap without."], "caution": "Some of these results are doubtful; see the notes after them.", "values": {"formation_energy_eV_per_atom": -0.598, "energy_above_hull_meV_per_atom": 0, "cohesive_energy_eV_per_atom": 3.36, "band_gap_eV": 1.37, "gap_is_direct": true, "least_direct_gap_eV": 1.37, "density_g_per_cm3": 5.7, "volume_Å3_per_atom": 28.95, "magnetic_order": "none", "formation_energy_with_spin_orbit_eV_per_atom": -0.598, "band_gap_with_spin_orbit_eV": 1.25, "least_direct_gap_with_spin_orbit_eV": 1.25, "dimensions_of_bonding": 3, "is_polar": false, "nearest_neighbours_Å": {"In–Se": 2.61, "In–Sn": 2.81}, "neighbours": {"In1": "3 Se at 2.68 Å and 1 Sn at 2.81 Å [InSe₃, with angles of 102°]", "In2": "3 Se (1 at 2.61, 1 at 2.64 and 1 at 2.68 Å) and 1 Sn at 2.81 Å [InSe₃, with angles of 91, 100 and 103°]", "Sn": "4 In at 2.81 Å [tetrahedron, angles 106 to 113°]", "Se1": "3 In at 2.61 Å", "Se2": "3 In (1 at 2.64 and 2 at 2.68 Å)"}, "shortest_distances_of_other_pairs_Å": {"In–In": 3.89}, "lowest_mixture_of_other_formulas": [{"formula": "InSe", "space_group": "R3m", "share_of_atoms": 0.889, "formation_energy_eV_per_atom": -0.654, "structure_is_from": "the Materials Project"}, {"formula": "Sn", "share_of_atoms": 0.111}], "energy_above_that_mixture_meV_per_atom": -17}, "measured": ["Measured: band gap 1.6 eV (powder, diffuse reflectance UV-visible spectroscopy)."], "structure": {"cell": {"a": 12.774}, "sites": [["In", "8c", 0.225, 0.225, 0.225], ["In", "24d", 0.0326, 0.5685, 0.7258], ["Sn", "8c", 0.0981, 0.0981, 0.0981], ["Se", "8c", 0.4254, 0.4254, 0.4254], ["Se", "24d", 0.072, 0.7352, 0.1733]], "relaxed_in": "r²SCAN+rVV10", "before_relaxation": {"source": "a calculated one from the Materials Project", "space_group": "Pa-3", "cell": {"a": 13.013}, "sites": [["In", "8c", 0.2263, 0.2263, 0.2263], ["In", "24d", 0.0319, 0.5682, 0.7268], ["Sn", "8c", 0.0989, 0.0989, 0.0989], ["Se", "8c", 0.426, 0.426, 0.426], ["Se", "24d", 0.0717, 0.7366, 0.1739]]}}, "notes_on_the_results": {"notes": ["Through its 3 Se, each In shares corners with 6 In (In–Se–In 94 to 106°). That count leaves out Sn.", "The relaxed crystal is itself among the listed phases, one from the Materials Project, and the Materials Project or the COD lists a sample in its space group.", "No moments survive from a start with parallel spins.", "The band gap is direct, at Γ.", "Its band edges weren't searched for again with spin–orbit coupling, so its gap with that may be too wide."], "on_the_method": {"known_error": "On compounds with a large volume per atom in our tests, it missed measured formation enthalpies by 0.06 eV per atom and volumes by 1.7% on average. Its competing phases and elements may have used any of our builds. Put on one zero, their energies agreed within 0.13 meV per atom in nine of ten, but about one magnetic run in fifty ended in another state."}}, "run_times": {"relaxation_and_ground_state": ["The learned potential PET-MAD, first guess at the structure, which DFT may not use (72 atoms): 20 s on 4 vCPUs (AMD EPYC).", "r²SCAN+rVV10 single point (72 atoms, 4 k-points, spin-polarised): 98 s on 4 vCPUs (Intel Xeon 6975P-C).", "r²SCAN+rVV10 single point (72 atoms, 3×3×3 k-mesh): 25 s on 16 vCPUs (AMD EPYC).", "r²SCAN+rVV10 relaxation (72 atoms, 4 k-points, 5 steps): 40 s on 16 vCPUs (Intel Xeon).", "r²SCAN+rVV10 single point with band energies, 2 runs (72 atoms, 4 k-points): 37 s (bands at 2 k-points) and 1.8 min (bands at 6 k-points) on 4 vCPUs (AMD EPYC).", "r²SCAN+rVV10 single point (72 atoms, 4 k-points): 49 s on 4 vCPUs (Intel Xeon 6975P-C).", "r²SCAN+rVV10+SOC single point with band energies (72 atoms, 4 k-points, bands at 5 k-points): 6 s on one H100 GPU.", "Together these used 38 vCPU-minutes and 6 s of an H100."]}}